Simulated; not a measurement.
{"formula": "SrAg2CoF8", "space_group": "P1", "property": "effective masses", "method": {"name": "r²SCAN+U without spin–orbit coupling or phonons, as the bare bands' conductivity masses, averaged over each edge's carriers at 300 K", "program": "The DFT code and BoltzTraP2 26.3.1"}, "notes": ["A carrier's mass is the harmonic mean over directions.", "The distance to the next band is the least at one k-point, among the states within 0.1 eV of the edge.", "The moments are held in their order, which a real crystal may have lost at 300 K. Another order, even of nearly the same energy, can halve or double a heavy mass.", "Values are capped at 50 mₑ. A heavier mass is only rough, and the interpolation's noise can make it far too light.", "These masses can depend strongly on the U, and with the same U two codes differed by a quarter in one of our tests. Real carriers in such a crystal may hop as small polarons, which are left out.", "The remaining notes are on the crystal's structure and ground state.", "r²SCAN+U can choose the wrong magnetic order, or give one to a crystal that really has none.", "With a U, an order of the d orbitals can distort a crystal far more than it really does."], "caution": "Some of these results are doubtful; see the notes after them.", "structure": {"cell": {"a": 5.409, "b": 5.443, "c": 6.482, "alpha": 110.43, "beta": 110.88, "gamma": 91.14}, "sites": [["Ag", "1a", 0, 0, 0], ["Ag", "1a", 0.2626, 0.7435, 0.5004], ["Sr", "1a", 0.5298, 0.4799, 0.0011], ["Co", "1a", 0.7592, 0.2446, 0.5005], ["F", "1a", 0.0933, 0.2242, 0.7144], ["F", "1a", 0.1961, 0.6767, 0.1563], ["F", "1a", 0.3221, 0.8098, 0.8432], ["F", "1a", 0.4332, 0.2735, 0.2784], ["F", "1a", 0.5972, 0.0835, 0.6664], ["F", "1a", 0.7229, 0.5708, 0.719], ["F", "1a", 0.7857, 0.9123, 0.2866], ["F", "1a", 0.9239, 0.4122, 0.3414]], "relaxed_in": "r²SCAN+U (U = 2.3 eV on Co)", "starting_structure": "a calculated one from the Alexandria database"}, "values": {"electron_mass_mₑ": 6.9, "electron_masses_by_direction_mₑ": {"at 3° from c": 2.6, "at 9° from the normal to the bc plane": 18, "normal to the ac plane": "over 50"}, "electron_density_of_states_mass_mₑ": 7.8, "effective_density_of_conduction_states_at_300_K_per_cm3": 5.5e+20, "distance_to_the_next_conduction_band_of_its_spin_eV": 0.38, "hole_mass_mₑ": "over 50", "hole_masses_by_direction_mₑ": {"at 7° from c": 43, "at 25° from the normal to the ac plane": "over 50", "at 16° from [1−10]": "over 50"}, "hole_density_of_states_mass_mₑ": 30, "effective_density_of_valence_states_at_300_K_per_cm3": 4.1e+21, "distance_to_the_next_valence_band_of_its_spin_eV": 0.0}, "ground_state": {"method": "r²SCAN+U", "program": "dft", "energy_above_hull_meV_per_atom": 26, "magnetic_order": "antiferromagnetic", "kind_of_order_is_decided_in_this_method": false}, "notes_on_the_results": {"notes": ["Electrons: 2.65 mₑ at 3° from c, 18.1 at 9° from the normal to the bc plane and 880 normal to the ac plane, with a harmonic mean of 6.92. Their density-of-states mass, with all bands and valleys, is 7.81 mₑ. At the edge's own wavevector, the next band of its spin lies 0.49 eV higher. Among the states within 0.1 eV of the edge, that vertical distance falls to about 0.38 eV.", "Holes: 43.3 mₑ at 7° from c, 97 at 25° from the normal to the ac plane and 320 at 16° from [1−10], with a harmonic mean of 82. Their density-of-states mass, with all bands and valleys, is 29.7 mₑ. At the edge's own wavevector, the next band of its spin lies 0.08 eV lower. Among the states within 0.1 eV of the edge, that vertical distance falls to zero.", "The gap of these bands, 0.72 eV, is well under HSE06's, 2.14, but HSE06 can overstate the gaps of such compounds, so either may be the nearer.", "The magnetic cell is twice as large as the crystal's primitive cell. That folds the bands, so the next band can be the same one, brought from another wavevector.", "The remaining notes are on the crystal's structure and ground state.", "The crystal's structure is within 0.1 Å of space group C2.", "The crystal's relaxation began in space group I-4 with 12 atoms in the primitive cell, and didn't keep that symmetry.", "The magnetic order is undecided, since the states that were compared may fill their orbitals differently.", "Against the structure on which the magnetic orders were first compared, the lowest one's relaxation strains the crystal by up to 5.5% and shifts atoms by up to 1.09 Å.", "The crystal has moments on Ag, which has no U, and in our tests on such compounds the gap in r²SCAN+U was typically a third of HSE06's."], "on_the_method": {"known_error": "We have no test on magnets or on bands as narrow as its electrons' and holes', whose masses depend strongly on the functional and the U, and whose real carriers often hop as small polarons."}}, "run_times": {"this_property": ["r²SCAN+U single point with band energies, 5 runs (24 atoms, 300 k-points, spin-polarised): from 2.2 min (bands at 1 k-point) to 4.3 min (bands at 213 k-points) on 16 vCPUs (AMD EPYC), summing to 17 min.", "BoltzTraP2, band interpolation and Boltzmann transport (24 atoms, 20 bands, 271 irreducible k-points): 10 s on 4 vCPUs (AMD EPYC).", "Together these used 4.5 vCPU-hours."]}}